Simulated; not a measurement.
{"formula": "Ca5Ag2Si2", "space_group": "Cmce", "property": "Bader charges", "method": {"name": "r²SCAN, with Bader's analysis of the density", "program": "our DFT code", "known_error": "In our tests on over 100 crystals, our DFT code's and VASP's mean charges of an element differed by 0.01 e in the median, and by about 0.3 e at most, in perchlorates, where our DFT code's match a calculation with all the electrons."}, "notes": ["A Bader charge is not an oxidation state: in a salt it's usually smaller, and in an alloy it also counts how the atoms share the space.", "Our own script averages the atoms' charges, and gives any maximum of the density on a bond between two like atoms of a non-metal or metalloid to those atoms.", "Electrons between the atoms, as in an electride, count as an atom's unless the density has a maximum there."], "values": {"mean_charges_e": {"Ca": 1.33, "Ag": -1.45, "Si": -1.88}, "mean_basin_volumes_Å3": {"Ca": 15.7, "Ag": 42.2, "Si": 38.2}}, "structure": {"cell": {"a": 16.024, "b": 7.718, "c": 7.736}, "sites": [["Ca", "4a", 0, 0, 0], ["Ca", "16g", 0.1322, 0.1789, 0.3229], ["Ag", "8d", 0.2143, 0, 0], ["Si", "8f", 0, 0.1117, 0.6116]], "relaxed_in": "r²SCAN", "starting_structure": "a calculated one from the Alexandria database"}, "ground_state": {"method": "r²SCAN", "program": "our DFT code", "energy_above_hull_meV_per_atom": 72, "magnetic_order": "none"}, "run_times": {"this_property": ["Our DFT code, r²SCAN single point with Bader charges (18 atoms, 200 k-points): 27 s on 16 vCPUs (Intel Xeon)."]}}